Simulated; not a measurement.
{"molecule": "NEt3", "what": "How triethylamine ionises, takes up an electron and breaks into ions, in the gas", "formula": "C6H15N", "smiles": "CCN(CC)CC", "about": "Each species is calculated as one molecule in vacuum, in its lowest form found. Molecules are chosen to fill series, and some have never been made.", "series": ["The ions of alkylamines, in the gas", "Ions by the loss of CH3 from alkylamines, in the gas", "Ions by the loss of C2H5 from alkylamines, in the gas", "Ions by the loss of H from alkylamines, in the gas"], "method": {"program": "PySCF 2.15.1, with density fitting. Our own code converges most of its orbitals, by direct minimisation, moves the atoms, and does some of its sums in a faster order.", "structures": "Relaxed in ωB97X-D3(BJ) and def2-TZVP (def2-SVP on C and H past 12 atoms), with core potentials beyond Kr, and with diffuse s and p functions for an anion. Differences of its forces gave the harmonic vibrations. Hirshfeld's charges and spins rest on spherical, spin-restricted Hartree–Fock atoms in their ground configurations, with fractional fillings.", "search": "A neutral's shapes, conformers and spins were searched with the learned potential OrbMol-v2, and then with DFT. Each ion was relaxed in its likely spins, first in def2-SVP, from the neutral's structure, from forms that the potential proposed and, with up to 8 atoms, from stretched and bent ones. It's the lowest form that any start reached, even if its bonds changed. Other isomers weren't searched for, and may lie lower.", "energies": "Differences of single points on those structures, with all electrons and scalar relativity (X2C), in x2c-TZVPPall with diffuse s, p and d functions (on H, x2c-TZVPall with a diffuse s). Each electronic state is the lowest found in ωB97X-D3(BJ), and the other methods start from it. Open shells are unrestricted, and so is a singlet where that was found to lower it. The main method is ωB97M-V, whose VV10 term is added after convergence, and B2GP-PLYP is a double hybrid. Each species has the spin that is lowest in ωB97M-V, unless all three other functionals put another lower. PBE0, and r²SCAN more so, tend to spread a hole or an extra electron too widely, which makes such ions too stable. An anion counts only if it holds its electron, in ωB97M-V and at its own structure, since the energy of one that doesn't depends on the basis.", "CCSD(T)": "On BHandHLYP's determinant of the same state, in x2c-QZVPPall with diffuse s to f functions (on H, x2c-TZVPPall with diffuse s and p). The empty orbitals are cut to the natural ones with fillings over about 10⁻⁴, and MP2 adds the rest. The valence is correlated, with the outer core of groups 1 to 12 and the filled d shell of groups 13 and 14. It isn't extrapolated to a complete basis.", "shared_terms": "Every method's value includes the same spin–orbit shift, from two-component X2C with Boettger's screening, in a split-valence basis, with 30% exact and 70% non-collinear Slater exchange, whose spin part is scaled where a transition metal's spin would otherwise change. In tests that scaling itself lowered a state by up to 0.14 eV (2% of an ionisation energy), and which states had it isn't recorded. The shift can also miss much of a degenerate level's lowering, which matters most in small radicals of heavy metals. Adiabatic values and thresholds are for 0 K, with the same unscaled zero-point energies. Vertical ones have none. An affinity is positive where the anion lies below the neutral.", "neutrals_whose_search_was_refined_in_PBE0-D3(BJ)_in_dft": ["CH3", "NEt2", "C2H5"]}, "checks_against_measurements": ["On 58 measured vertical ionisation energies of main-group molecules (all closed-shell, and mostly halides, hydrides and organics), ωB97M-V is off by a mean of 0.14 eV (1.3%), which passes the limit of 3% that was set beforehand, as do its trends. Its mean signed error is -0.7%, and its largest is 0.64 eV. Its differences between related molecules are 8% off, and 123 of the 123 that are clearly not zero have the right sign. The other methods' mean errors are PBE0-D3(BJ) 2.6% on 58, r²SCAN-D4 3.9% on 58, B2GP-PLYP-D3(BJ) 1.5% on 58, CCSD(T) 0.8% on 57.", "On 34 measured adiabatic ionisation energies of main-group molecules (mostly small hydrides, halides and alkyls, and none of Ga, In, Sn or Zn), ωB97M-V is off by a mean of 0.16 eV (1.6%), which passes the limit of 3% that was set beforehand, as do its trends. Its mean signed error is -1.5%, and its largest is 0.49 eV. Its differences between related molecules are 6% off, and 62 of the 63 that are clearly not zero have the right sign. The other methods' mean errors are PBE0-D3(BJ) 2.0% on 52, r²SCAN-D4 2.6% on 52, B2GP-PLYP-D3(BJ) 1.4% on 52, CCSD(T) 0.7% on 52. Cases that ωB97M-V was probably fitted to don't count for it.", "On 16 measured thresholds of dissociative ionisation (of halomethanes, three hydrides and three carbonyls), ωB97M-V is off by a mean of 0.25 eV (2.1%), which passes the limit of 3% that was set beforehand, as do its trends. Its mean signed error is -2.1%, and its largest is 0.86 eV. Its differences between related molecules are 8% off, and 20 of the 21 that are clearly not zero have the right sign. The other methods' mean errors are PBE0-D3(BJ) 0.8% on 16, r²SCAN-D4 2.1% on 16, B2GP-PLYP-D3(BJ) 4.0% on 16, CCSD(T) 1.0% on 14.", "Vertical affinities and the other thresholds have no check of their own."], "check_of_the_search": "120 of these molecules, of up to 25 atoms, were drawn at random and calculated again from other starts, with twice the search. Of 63 main-group ones, 59 kept their ionisation energies and adiabatic affinity within 0.05 eV (about 0.5% of an ionisation energy), and in 1 a value changed by over 0.2 eV or only one search found the ion. Of 57 with a transition metal, 54 kept their ionisation energies and adiabatic affinity within 0.05 eV (about 0.5% of an ionisation energy), and in none a value changed by over 0.2 eV or only one search found the ion.", "check_in_a_second_code": "Psi4 1.11 repeated ωB97M-V's single points for 56 small molecules drawn at random, from its own first guess and with no search for the electronic state. Of 99 adiabatic ionisation energies and affinities, 88 agree within 0.02 eV (about 0.2% of an ionisation energy, or 1% of an affinity), and 9 differ by over 0.1 eV. In 8 of those Psi4's total energies are the higher, as they would be if it stopped in a higher state. The median difference is 0.3 meV. ", "ionisation": {"vertical_ionisation_energy": {"eV": {"ωB97M-V": 7.98, "PBE0-D3(BJ)": 7.79, "r²SCAN-D4": 7.7, "B2GP-PLYP-D3(BJ)": 7.95, "CCSD(T)": 8.05}, "agreement": "They agree on its sign, and span 0.35 eV (4% of ωB97M-V's).", "of_which_eV": {"spin–orbit": 0.0}}, "adiabatic_ionisation_energy": {"eV": {"ωB97M-V": 7.34, "PBE0-D3(BJ)": 7.16, "r²SCAN-D4": 7.07, "B2GP-PLYP-D3(BJ)": 7.3, "CCSD(T)": 7.41}, "agreement": "They agree on its sign, and span 0.34 eV (5% of ωB97M-V's).", "of_which_eV": {"zero-point": 0.0, "spin–orbit": 0.0}}, "the_ion's_relaxation_from_the_neutral's_structure_in_ωB97M-V_eV": -0.63, "the_orbital_that_is_emptied_in_ωB97M-V": {"percent_on": {"N 2p": 67, "H 1s": 16, "C 2p": 10}, "rms_radius_Å": 1.6, "without_that_electron_it_is_a": "doublet"}}, "attachment": {"notes": ["At the neutral's structure, NEt3⁻ isn't bound in these calculations, so no vertical affinity is given.", "No form of NEt3⁻ was found that holds its electron and lies less than 1 eV above NEt3, in ωB97X-D3(BJ) and without zero-point energy."]}, "breaking": {"a_threshold_is": "The least energy that an electron has to bring, for two parts at rest in their lowest forms. An ion can appear later than that, since no barrier or rate of breaking is calculated, and attachment happens only at the molecule's resonances, which aren't calculated either. A negative threshold means that the step gives out energy. To break a bond into neutrals or an ion pair, an electron usually has to excite the molecule first, which can take several eV more than the energy given. Only the breaks that are listed were calculated, and another, such as one within a ligand or the loss of H2 or HX, may need less.", "breaks": [{"parts": [{"species": "CH3CH2N(CH2)CH2CH3", "spins": {"CH3CH2N(CH2)CH2CH3": "doublet", "CH3CH2N(CH2)CH2CH3⁺": "singlet", "CH3CH2N(CH2)CH2CH3⁻": "singlet"}, "in_ωB97M-V_eV": {"adiabatic ionisation energy": 5.26, "adiabatic electron affinity": -0.21}}, {"species": "CH3", "name": "methyl radical", "spins": {"CH3": "doublet", "CH3⁺": "singlet", "CH3⁻": "singlet"}, "in_ωB97M-V_eV": {"adiabatic ionisation energy": 9.74, "adiabatic electron affinity": 0.05}}], "thresholds": [{"bond dissociation energy at 0 K": "NEt3 → CH3CH2N(CH2)CH2CH3 + CH3", "eV": {"ωB97M-V": 3.36, "PBE0-D3(BJ)": 3.24, "r²SCAN-D4": 3.0, "B2GP-PLYP-D3(BJ)": 3.25, "CCSD(T)": 3.37}, "agreement": "They agree on its sign, and span 0.37 eV (11% of ωB97M-V's).", "of_which_eV": {"zero-point": -0.34, "spin–orbit": 0.0}}, {"dissociative ionisation": "e⁻ + NEt3 → CH3CH2N(CH2)CH2CH3⁺ + CH3 + 2 e⁻", "eV": {"ωB97M-V": 8.62, "PBE0-D3(BJ)": 8.59, "r²SCAN-D4": 8.39, "B2GP-PLYP-D3(BJ)": 8.48, "CCSD(T)": 8.6}, "agreement": "They agree on its sign, and span 0.23 eV (3% of ωB97M-V's).", "of_which_eV": {"zero-point": -0.23, "spin–orbit": 0.0}, "dissociation_energy_of_NEt3⁺_into_these_in_ωB97M-V_eV": 1.28}, {"dissociative ionisation": "e⁻ + NEt3 → CH3CH2N(CH2)CH2CH3 + CH3⁺ + 2 e⁻", "eV": {"ωB97M-V": 13.09, "PBE0-D3(BJ)": 13.24, "r²SCAN-D4": 13.16, "B2GP-PLYP-D3(BJ)": 13.03, "CCSD(T)": 13.18}, "agreement": "They agree on its sign, and span 0.21 eV (2% of ωB97M-V's).", "of_which_eV": {"zero-point": -0.3, "spin–orbit": 0.0}, "dissociation_energy_of_NEt3⁺_into_these_in_ωB97M-V_eV": 5.75}, {"dissociative attachment": "e⁻ + NEt3 → CH3CH2N(CH2)CH2CH3⁻ + CH3", "eV": {"ωB97M-V": 3.57, "PBE0-D3(BJ)": 3.58, "r²SCAN-D4": 3.29, "B2GP-PLYP-D3(BJ)": 3.5, "CCSD(T)": 3.46}, "agreement": "They agree on its sign, and span 0.29 eV (8% of ωB97M-V's).", "of_which_eV": {"zero-point": -0.42, "spin–orbit": 0.0}}, {"dissociative attachment": "e⁻ + NEt3 → CH3CH2N(CH2)CH2CH3 + CH3⁻", "eV": {"ωB97M-V": 3.3, "PBE0-D3(BJ)": 3.32, "r²SCAN-D4": 3.13, "B2GP-PLYP-D3(BJ)": 3.3, "CCSD(T)": 3.32}, "agreement": "They agree on its sign, and span 0.19 eV (6% of ωB97M-V's).", "of_which_eV": {"zero-point": -0.37, "spin–orbit": 0.0}}, {"ion pair": "e⁻ + NEt3 → CH3CH2N(CH2)CH2CH3⁺ + CH3⁻ + e⁻", "eV": {"ωB97M-V": 8.57, "PBE0-D3(BJ)": 8.66, "r²SCAN-D4": 8.52, "B2GP-PLYP-D3(BJ)": 8.53, "CCSD(T)": 8.54}, "agreement": "They agree on its sign, and span 0.14 eV (2% of ωB97M-V's).", "of_which_eV": {"zero-point": -0.26, "spin–orbit": 0.0}}]}, {"parts": [{"species": "NEt2", "name": "diethylaminyl radical", "spins": {"NEt2": "doublet", "NEt2⁺": "singlet", "NEt2⁻": "singlet"}, "in_ωB97M-V_eV": {"adiabatic ionisation energy, to NEt2⁺ (rearranged)": 5.09, "adiabatic electron affinity": 0.66}, "notes": ["NEt2⁺ has 1 stretched or broken C–H bond (1.97 Å) and 1 new N–H contact at a bonding distance (1.02 Å).", "In the search's def2-SVP, the lowest form with the neutral's bonds is a triplet 3.6 eV higher, which may not be a minimum."]}, {"species": "C2H5", "name": "ethyl radical", "spins": {"C2H5": "doublet", "C2H5⁺": "singlet", "C2H5⁻": "singlet"}, "in_ωB97M-V_eV": {"adiabatic ionisation energy": 7.99, "adiabatic electron affinity": -0.24}}], "thresholds": [{"bond dissociation energy at 0 K": "NEt3 → NEt2 + C2H5", "eV": {"ωB97M-V": 3.13, "PBE0-D3(BJ)": 2.96, "r²SCAN-D4": 2.7, "B2GP-PLYP-D3(BJ)": 3.05, "CCSD(T)": 3.18}, "agreement": "They agree on its sign, and span 0.48 eV (15% of ωB97M-V's).", "of_which_eV": {"zero-point": -0.34, "spin–orbit": 0.0}}, {"dissociative ionisation": "e⁻ + NEt3 → NEt2⁺ (rearranged) + C2H5 + 2 e⁻", "eV": {"ωB97M-V": 8.22, "PBE0-D3(BJ)": 8.13, "r²SCAN-D4": 7.97, "B2GP-PLYP-D3(BJ)": 8.12, "CCSD(T)": 8.3}, "agreement": "They agree on its sign, and span 0.33 eV (4% of ωB97M-V's).", "of_which_eV": {"zero-point": -0.22, "spin–orbit": 0.0}, "dissociation_energy_of_NEt3⁺_into_these_in_ωB97M-V_eV": 0.88}, {"dissociative ionisation": "e⁻ + NEt3 → NEt2 + C2H5⁺ + 2 e⁻", "eV": {"ωB97M-V": 11.12, "PBE0-D3(BJ)": 11.13, "r²SCAN-D4": 10.99, "B2GP-PLYP-D3(BJ)": 11.14, "CCSD(T)": 11.27}, "agreement": "They agree on its sign, and span 0.28 eV (3% of ωB97M-V's).", "of_which_eV": {"zero-point": -0.31, "spin–orbit": 0.0}, "dissociation_energy_of_NEt3⁺_into_these_in_ωB97M-V_eV": 3.78}, {"dissociative attachment": "e⁻ + NEt3 → NEt2⁻ + C2H5", "eV": {"ωB97M-V": 2.47, "PBE0-D3(BJ)": 2.38, "r²SCAN-D4": 2.1, "B2GP-PLYP-D3(BJ)": 2.38, "CCSD(T)": 2.45}, "agreement": "They agree on its sign, and span 0.37 eV (15% of ωB97M-V's).", "of_which_eV": {"zero-point": -0.42, "spin–orbit": 0.0}}, {"dissociative attachment": "e⁻ + NEt3 → NEt2 + C2H5⁻", "eV": {"ωB97M-V": 3.37, "PBE0-D3(BJ)": 3.35, "r²SCAN-D4": 3.14, "B2GP-PLYP-D3(BJ)": 3.39, "CCSD(T)": 3.41}, "agreement": "They agree on its sign, and span 0.27 eV (8% of ωB97M-V's).", "of_which_eV": {"zero-point": -0.38, "spin–orbit": 0.0}}, {"ion pair": "e⁻ + NEt3 → NEt2⁺ (rearranged) + C2H5⁻ + e⁻", "eV": {"ωB97M-V": 8.46, "PBE0-D3(BJ)": 8.52, "r²SCAN-D4": 8.4, "B2GP-PLYP-D3(BJ)": 8.46, "CCSD(T)": 8.52}, "agreement": "They agree on its sign, and span 0.12 eV (1% of ωB97M-V's).", "of_which_eV": {"zero-point": -0.26, "spin–orbit": 0.0}}]}, {"parts": [{"species": "CH3CHN(CH2CH3)2", "spins": {"CH3CHN(CH2CH3)2": "doublet", "CH3CHN(CH2CH3)2⁺": "singlet", "CH3CHN(CH2CH3)2⁻": "singlet"}, "in_ωB97M-V_eV": {"adiabatic ionisation energy": 4.88, "adiabatic electron affinity": -0.27}}, {"species": "H", "name": "hydrogen atom", "spins": {"H": "doublet", "H⁺": "singlet", "H⁻": "singlet"}, "in_ωB97M-V_eV": {"adiabatic ionisation energy": 13.45, "adiabatic electron affinity": 0.76}}], "thresholds": [{"bond dissociation energy at 0 K": "NEt3 → CH3CHN(CH2CH3)2 + H", "eV": {"ωB97M-V": 3.78, "PBE0-D3(BJ)": 3.61, "r²SCAN-D4": 3.57, "B2GP-PLYP-D3(BJ)": 3.71, "CCSD(T)": 3.83}, "agreement": "They agree on its sign, and span 0.26 eV (7% of ωB97M-V's).", "of_which_eV": {"zero-point": -0.39, "spin–orbit": 0.0}}, {"dissociative ionisation": "e⁻ + NEt3 → CH3CHN(CH2CH3)2⁺ + H + 2 e⁻", "eV": {"ωB97M-V": 8.66, "PBE0-D3(BJ)": 8.57, "r²SCAN-D4": 8.58, "B2GP-PLYP-D3(BJ)": 8.54, "CCSD(T)": 8.69}, "agreement": "They agree on its sign, and span 0.15 eV (2% of ωB97M-V's).", "of_which_eV": {"zero-point": -0.28, "spin–orbit": 0.0}, "dissociation_energy_of_NEt3⁺_into_these_in_ωB97M-V_eV": 1.32}, {"dissociative ionisation": "e⁻ + NEt3 → CH3CHN(CH2CH3)2 + H⁺ + 2 e⁻", "eV": {"ωB97M-V": 17.23, "PBE0-D3(BJ)": 17.25, "r²SCAN-D4": 17.18, "B2GP-PLYP-D3(BJ)": 17.29, "CCSD(T)": 17.43}, "agreement": "They agree on its sign, and span 0.25 eV (1% of ωB97M-V's).", "of_which_eV": {"zero-point": -0.39, "spin–orbit": 0.0}, "dissociation_energy_of_NEt3⁺_into_these_in_ωB97M-V_eV": 9.89}, {"dissociative attachment": "e⁻ + NEt3 → CH3CHN(CH2CH3)2⁻ + H", "eV": {"ωB97M-V": 4.05, "PBE0-D3(BJ)": 4.01, "r²SCAN-D4": 3.95, "B2GP-PLYP-D3(BJ)": 4.04, "CCSD(T)": 4.02}, "agreement": "They agree on its sign, and span 0.10 eV (2% of ωB97M-V's).", "of_which_eV": {"zero-point": -0.5, "spin–orbit": 0.0}}, {"dissociative attachment": "e⁻ + NEt3 → CH3CHN(CH2CH3)2 + H⁻", "eV": {"ωB97M-V": 3.02, "PBE0-D3(BJ)": 3.03, "r²SCAN-D4": 2.89, "B2GP-PLYP-D3(BJ)": 3.2, "CCSD(T)": 3.11}, "agreement": "They agree on its sign, and span 0.31 eV (10% of ωB97M-V's).", "of_which_eV": {"zero-point": -0.39, "spin–orbit": 0.0}}, {"ion pair": "e⁻ + NEt3 → CH3CHN(CH2CH3)2⁺ + H⁻ + e⁻", "eV": {"ωB97M-V": 7.89, "PBE0-D3(BJ)": 7.99, "r²SCAN-D4": 7.9, "B2GP-PLYP-D3(BJ)": 8.03, "CCSD(T)": 7.97}, "agreement": "They agree on its sign, and span 0.14 eV (2% of ωB97M-V's).", "of_which_eV": {"zero-point": -0.28, "spin–orbit": 0.0}}]}, {"parts": [{"species": "CH3CH2N(CH2CH2)CH2CH3", "spins": {"CH3CH2N(CH2CH2)CH2CH3": "doublet", "CH3CH2N(CH2CH2)CH2CH3⁺": "singlet", "CH3CH2N(CH2CH2)CH2CH3⁻": "singlet"}, "in_ωB97M-V_eV": {"adiabatic ionisation energy, to CH3CH2N(CH2CH2)CH2CH3⁺ (rearranged)": 4.39, "adiabatic electron affinity": 0.29}, "notes": ["CH3CH2N(CH2CH2)CH2CH3⁺ has 1 stretched or broken C–H bond (2.11 Å) and 1 new C–H contact at a bonding distance (1.10 Å).", "In the search's def2-SVP, the lowest form with the neutral's bonds is a singlet 3.1 eV higher, which may not be a minimum."]}, {"species": "H", "name": "hydrogen atom", "spins": {"H": "doublet", "H⁺": "singlet", "H⁻": "singlet"}, "in_ωB97M-V_eV": {"adiabatic ionisation energy": 13.45, "adiabatic electron affinity": 0.76}}], "thresholds": [{"bond dissociation energy at 0 K": "NEt3 → CH3CH2N(CH2CH2)CH2CH3 + H", "eV": {"ωB97M-V": 4.27, "PBE0-D3(BJ)": 4.12, "r²SCAN-D4": 4.04, "B2GP-PLYP-D3(BJ)": 4.18, "CCSD(T)": 4.28}, "agreement": "They agree on its sign, and span 0.24 eV (6% of ωB97M-V's).", "of_which_eV": {"zero-point": -0.42, "spin–orbit": 0.0}}, {"dissociative ionisation": "e⁻ + NEt3 → CH3CH2N(CH2CH2)CH2CH3⁺ (rearranged) + H + 2 e⁻", "eV": {"ωB97M-V": 8.66, "PBE0-D3(BJ)": 8.57, "r²SCAN-D4": 8.58, "B2GP-PLYP-D3(BJ)": 8.54, "CCSD(T)": 8.69}, "agreement": "They agree on its sign, and span 0.15 eV (2% of ωB97M-V's).", "of_which_eV": {"zero-point": -0.28, "spin–orbit": 0.0}, "dissociation_energy_of_NEt3⁺_into_these_in_ωB97M-V_eV": 1.32}, {"dissociative ionisation": "e⁻ + NEt3 → CH3CH2N(CH2CH2)CH2CH3 + H⁺ + 2 e⁻", "eV": {"ωB97M-V": 17.72, "PBE0-D3(BJ)": 17.75, "r²SCAN-D4": 17.65, "B2GP-PLYP-D3(BJ)": 17.76, "CCSD(T)": 17.88}, "agreement": "They agree on its sign, and span 0.23 eV (1% of ωB97M-V's).", "of_which_eV": {"zero-point": -0.42, "spin–orbit": 0.0}, "dissociation_energy_of_NEt3⁺_into_these_in_ωB97M-V_eV": 10.38}, {"dissociative attachment": "e⁻ + NEt3 → CH3CH2N(CH2CH2)CH2CH3⁻ + H", "eV": {"ωB97M-V": 3.97, "PBE0-D3(BJ)": 3.98, "r²SCAN-D4": 3.89, "B2GP-PLYP-D3(BJ)": 3.97, "CCSD(T)": 3.93}, "agreement": "They agree on its sign, and span 0.09 eV (2% of ωB97M-V's).", "of_which_eV": {"zero-point": -0.46, "spin–orbit": 0.0}}, {"dissociative attachment": "e⁻ + NEt3 → CH3CH2N(CH2CH2)CH2CH3 + H⁻", "eV": {"ωB97M-V": 3.51, "PBE0-D3(BJ)": 3.53, "r²SCAN-D4": 3.36, "B2GP-PLYP-D3(BJ)": 3.68, "CCSD(T)": 3.56}, "agreement": "They agree on its sign, and span 0.32 eV (9% of ωB97M-V's).", "of_which_eV": {"zero-point": -0.42, "spin–orbit": 0.0}}, {"ion pair": "e⁻ + NEt3 → CH3CH2N(CH2CH2)CH2CH3⁺ (rearranged) + H⁻ + e⁻", "eV": {"ωB97M-V": 7.89, "PBE0-D3(BJ)": 7.99, "r²SCAN-D4": 7.9, "B2GP-PLYP-D3(BJ)": 8.03, "CCSD(T)": 7.97}, "agreement": "They agree on its sign, and span 0.14 eV (2% of ωB97M-V's).", "of_which_eV": {"zero-point": -0.28, "spin–orbit": 0.0}}]}], "notes": ["In ωB97M-V the lowest dissociative ionisation here is e⁻ + NEt3 → NEt2⁺ (rearranged) + C2H5 + 2 e⁻, at 8.22 eV. It's the lowest in the other methods too.", "Of the thresholds given, the lowest whose ion keeps its own bonds is e⁻ + NEt3 → CH3CH2N(CH2)CH2CH3⁺ + CH3 + 2 e⁻, at 8.62 eV.", "In ωB97M-V the lowest dissociative attachment here is e⁻ + NEt3 → NEt2⁻ + C2H5, at 2.47 eV. It's the lowest in the other methods too."]}, "structures": [{"species": "NEt3", "spin": "singlet", "starts_relaxed": {"by the learned potential": 32, "by DFT": 3}, "in_ωB97X-D3(BJ)": {"parts": [{"part": "CH3", "count": 1, "distances_Å": {"C–H": [1.101, 1.101, 1.101]}, "Hirshfeld_charge_e": 0.01}, {"part": "CH2", "count": 1, "distances_Å": {"C–C": 1.524, "C–H": [1.103, 1.113]}, "Hirshfeld_charge_e": 0.04}, {"part": "N", "count": 1, "distances_Å": {"C–N": [1.46, 1.46, 1.462]}, "Hirshfeld_charge_e": -0.16}, {"part": "CH2", "count": 1, "distances_Å": {"C–H": [1.103, 1.113]}, "Hirshfeld_charge_e": 0.04}, {"part": "CH3", "count": 2, "distances_Å": {"C–C": 1.524, "C–H": [1.101, 1.101, 1.101]}, "Hirshfeld_charge_e": 0.01}, {"part": "CH2", "count": 1, "distances_Å": {"C–H": [1.101, 1.101]}, "Hirshfeld_charge_e": 0.06}], "zero_point_energy_eV": 5.648, "atoms_Å": "C 0.000 0.000 0.000; C -1.185 0.052 -0.957; N -2.442 0.441 -0.323; C -3.547 0.313 -1.268; C -4.921 0.546 -0.649; C -2.391 1.728 0.370; C -2.142 2.964 -0.502; H 0.862 -0.473 -0.496; H 0.321 1.001 0.327; H -0.251 -0.590 0.895; H -0.936 0.707 -1.821; H -1.343 -0.954 -1.380; H -3.507 -0.716 -1.665; H -3.420 0.981 -2.149; H -5.090 1.602 -0.389; H -5.708 0.256 -1.362; H -5.041 -0.057 0.264; H -1.612 1.663 1.145; H -3.336 1.852 0.920; H -2.123 3.872 0.122; H -2.933 3.098 -1.258; H -1.178 2.904 -1.032"}}, {"species": "NEt3⁺", "spin": "doublet", "⟨S²⟩_in_ωB97M-V": 0.75, "starts_relaxed": {"by the learned potential": 54, "by DFT": 3}, "in_ωB97X-D3(BJ)": {"parts": [{"part": "CH3", "count": 1, "distances_Å": {"C–H": [1.099, 1.099, 1.099]}, "Hirshfeld_charge_e": 0.12, "Hirshfeld_spin": 0.05}, {"part": "CH2", "count": 1, "distances_Å": {"C–C": 1.534, "C–H": [1.098, 1.104]}, "Hirshfeld_charge_e": 0.18, "Hirshfeld_spin": 0.07}, {"part": "N", "count": 1, "distances_Å": {"C–N": [1.453, 1.453, 1.453]}, "Hirshfeld_charge_e": 0.1, "Hirshfeld_spin": 0.65}, {"part": "CH2", "count": 2, "distances_Å": {"C–H": [1.098, 1.104]}, "Hirshfeld_charge_e": 0.18, "Hirshfeld_spin": 0.07}, {"part": "CH3", "count": 2, "distances_Å": {"C–C": 1.534, "C–H": [1.099, 1.099, 1.099]}, "Hirshfeld_charge_e": 0.12, "Hirshfeld_spin": 0.05}], "zero_point_energy_eV": 5.646, "atoms_Å": "C 0.000 0.000 0.000; C 0.898 0.431 1.166; N 1.425 1.772 0.979; C 0.525 2.912 0.980; C 0.448 3.584 -0.396; C 2.848 1.970 0.766; C 3.317 1.367 -0.564; H -0.360 -1.019 0.203; H 0.557 -0.012 -0.948; H -0.878 0.653 -0.105; H 0.318 0.450 2.106; H 1.746 -0.254 1.294; H 0.920 3.622 1.729; H -0.462 2.568 1.315; H 1.424 3.975 -0.718; H -0.248 4.432 -0.325; H 0.070 2.888 -1.158; H 3.054 3.047 0.813; H 3.364 1.478 1.609; H 2.805 1.835 -1.417; H 4.396 1.554 -0.663; H 3.159 0.279 -0.601"}}], "run_times": ["search over shapes, conformers and spins, with the learned potential OrbMol-v2, 4 runs (18 to 22 atoms): 49 to 103 s each on 4 vCPUs (AMD EPYC).", "ωB97X-D3(BJ) relaxations of a neutral species, with its vibrations, and its single points in four functionals and with spin–orbit coupling, and its ions at that structure, its Hartree–Fock orbitals and its dipole in small fields, in PySCF, 4 runs (18 to 22 atoms): 635 to 1,212 s each on 8 vCPUs (AMD EPYC).", "CCSD(T) in a quadruple-zeta basis, in PySCF, 18 runs (18 to 22 atoms): 216 to 6,413 s each on 16 vCPUs (AMD EPYC, Intel Xeon).", "search over the ions' shapes, conformers and spins, with the learned potential OrbMol-v2, 7 runs (4 to 22 atoms): 24 to 328 s each on 4 vCPUs (AMD EPYC, Intel Xeon).", "ωB97X-D3(BJ) relaxations of a cation, with its vibrations, and its single points in four functionals and with spin–orbit coupling, in PySCF, 4 runs (18 to 22 atoms): 333 to 814 s each on 8 vCPUs (AMD EPYC, Intel Xeon).", "ωB97X-D3(BJ) relaxations of an anion, in PySCF (22 atoms): 155 s on 8 vCPUs (AMD EPYC).", "ωB97X-D3(BJ) relaxations of an anion, with its vibrations, and its single points in four functionals and with spin–orbit coupling, in PySCF, 3 runs (18 to 21 atoms): 568 to 985 s each on 8 vCPUs (AMD EPYC).", "ωB97X-D3(BJ) relaxations of a neutral species, with its vibrations, and its single points in four functionals and with spin–orbit coupling, and its ions at that structure, its Hartree–Fock orbitals and its dipole in small fields, in PySCF, 4 runs (1 to 15 atoms): 6 to 705 s each on 4 vCPUs (AMD EPYC).", "CCSD(T) in a quadruple-zeta basis, in PySCF, 9 runs (1 to 7 atoms): 4 to 39 s each on 4 vCPUs (AMD EPYC).", "ωB97X-D3(BJ) relaxations of a cation, with its vibrations, and its single points in four functionals and with spin–orbit coupling, in PySCF, 4 runs (1 to 15 atoms): 4 to 371 s each on 4 vCPUs (AMD EPYC).", "ωB97X-D3(BJ) relaxations of an anion, with its vibrations, and its single points in four functionals and with spin–orbit coupling, in PySCF, 4 runs (1 to 15 atoms): 4 to 432 s each on 4 vCPUs (AMD EPYC, Intel Xeon).", "CCSD(T) in a quadruple-zeta basis, in PySCF, 6 runs (15 atoms): 184 to 854 s each on 8 vCPUs (AMD EPYC, Intel Xeon)."]}